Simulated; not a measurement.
{"film": "amorphous In–Ga–Zn oxide (In:Ga:Zn = 4:2:3)", "defect": "one H in an oxygen vacancy", "method": "Plane-wave PAW DFT in VASP 6.6.1, with the potentials In_d, Ga_d_GW, Zn, O and H, at 450 eV, in a periodic amorphous cell of about 72 metal atoms, made self-consistent at the one k-point (¼, ¼, ¼). Each run begins with a rough one in PBEsol, which in a charged cell gives a BRMIX warning, as it starts from neutral atoms. Every run is a single point at a structure that r²SCAN relaxed in our DFT code, in a cell that a learned potential had quenched. A defect's structure is a minimum from a search about one site. It needn't be the lowest there, nor its charge the stable one. The cell has one defect for about 100 O, and a uniform background cancels any charge. Its O are matched to the perfect film's by the least movement, which also names any vacant site, and a distance from the defect is from the nearest of that site and its H. r²SCAN and LAK are meta-GGAs, and HSE06 is a screened hybrid. A shift is a core electron's binding energy, as XPS sees it, less its element's mean in the perfect cell. An initial-state shift has no hole, and is that of the depth of r²SCAN's 1s level, for the metals too. A shift with the hole comes from the cost in total energy of taking an electron from one atom's O 1s, In 3d, Ga 2p or Zn 2p shell and out of the cell, while the valence electrons relax, without spin, and the atoms and the other core electrons are held. That cost less the 1s level's depth is set against its mean over eight O, or two atoms of that metal, drawn at random from the perfect cell, and the difference is added to the initial-state shift. A defect's cell is aligned with the perfect one on the levels of the half of the atoms that lie furthest from the defect. The atoms described are any hydroxyl's O, the nearest metal to any H on metal and, where electrons are trapped, the nearby metal or pair of metals whose spheres gain most s electrons in r²SCAN. Beside an H, those must also match the metals that hold the electrons in our DFT code. If that leaves no O or no metal, the most changed one is added, which is that within 4 Å whose 1s level the defect moves most, up or down. In, Ga and Zn count as bonded to O within 2.65, 2.35 and 2.5 Å, and to H within 2.45, 2.2 and 2.25, and H to O within 1.3.", "film's_making": "The film is modelled by 6 cubic, periodic and stoichiometric cells of 168 atoms, with no surface and no hydrogen of their own. A learned potential cooled each from a melt, at 10 K/ps from 1,900 to 700 K, at no pressure. 2 more of this film's cells were dropped for beginning to crystallise. r²SCAN relaxed the cells to zero pressure, though a cube keeps a shear stress of about 1 GPa, and aged them: it put a vacancy (neutral, and +2) or a proton at each O, or a hydride beside each metal atom, relaxed, undid that and relaxed again, and kept any form that was over 0.04 eV lower with no O–O or metal–metal bond. A wider search can still find lower ones. A sputtered or ALD film isn't made so, and its structure may differ.", "known_errors": "An initial-state shift can have the wrong sign beside a defect: in our first 450 or so defects, r²SCAN's hole added 0.4 to 1.0 eV at a hydroxyl, and took 0.3 to 1.0 eV from a metal with trapped electrons, 0.2 ± 0.1 from a hydride's metal and 0.1 ± 0.2 from an O beside a vacancy. Beside a charged defect that was alone, with no free carriers, the shifts would be roughly 0.2 eV higher for each positive charge and lower for each negative one, which can be 100% of them, and that isn't added. The few drawn atoms leave the zero of the shifts with a hole unsure by about 0.04 eV, or 8% of a shift of 0.5 eV. In five defects' cells, a cutoff of 600 eV or four k-points moved r²SCAN's shifts by at most 0.01 eV, or 2% of their mean size. Between gases, such shifts were within about 5% of those of PySCF with all electrons, though each metal had only two or three gases. No larger cell was tried, and no second code has repeated a film.", "lab_check": "Against hydroxyls' measured O 1s shifts in eight crystalline hydroxides and oxyhydroxides, r²SCAN's were 14% (0.16 eV) off on average, mostly too small, which passes our bar of 25%. LAK's and HSE06's were 12% off. In amorphous InGaZnO₄, ZnGa₂O₄ and ZnAl₂O₄, seven separations of O 1s from a metal's line, less the same in that metal's own oxide, were 92% (0.23 eV) off in r²SCAN, which misses that bar, though the sources themselves scatter by 0.1 to 0.3 eV. The shifts of metal–metal bonds in GaSe and InSe had the right sign and were 33% too small, but are too few for a test. No shift at a vacancy or a hydride was checked.", "series": "XPS shifts: single H atoms in oxygen vacancies in amorphous In–Ga–Zn oxide (In:Ga:Zn = 4:2:3)", "cell": {"name": "cell 2, site 73, from a later search", "atoms_with_no_defect": "In32 Ga16 Zn24 O96", "side_Å": 12.93, "film's_density_g/cm³": 6.04}, "charge": "−1", "hydrogen_is": "H on metal", "metals_about_the_vacant_site_in_the_perfect_film": "In2Zn2", "atoms_within_4_Å_of_the_defect_or_described_below,_by_their_numbers_in_this_cell,_xyz_in_Å": "the vacant site: 0.59 -1.51 -1.10; H 167: 0.00 0.00 0.00; Zn 65: 0.45 -1.09 1.14; In 6: 2.17 -2.20 -1.16; In 5: -1.71 0.75 -0.80; In 21: 0.82 -0.50 -2.96; Zn 64: -1.28 -2.81 -1.12; O 166: -1.36 2.26 0.49; Zn 66: -0.98 1.33 2.12; O 144: 2.19 -2.06 1.00; O 92: -1.03 -2.49 0.84; O 161: 0.16 -0.11 2.77; O 83: -2.23 -1.14 -1.48; O 85: 2.19 1.03 -1.62; O 105: -0.83 0.96 -2.71; O 72: -0.27 -3.60 -3.16; O 82: -2.60 0.08 1.81; Ga 41: 2.85 1.67 -0.01; O 153: 1.88 2.30 1.52; O 111: 2.38 -4.32 -1.54; O 165: 2.47 -1.55 -4.07; Ga 43: -2.62 -1.76 1.60; O 89: 4.12 -1.63 -1.66; O 87: -0.09 -5.07 -0.88; O 84: -0.45 -0.97 -4.56; Ga 36: 1.00 -4.86 -2.65; Zn 57: -0.52 3.83 -0.16", "about_this_form": ["Its H is bonded as at charge +1, and metals nearby trap the two further electrons. Except in Ga-rich films with no In, such forms nearly always lie over their site's form at +1 in HSE06, even with the Fermi level at the conduction edge."], "atoms": [{"line": "O 1s of atom 165", "is": "the most changed O within 4 Å", "neighbours_(and_how_many_O_each_metal_has)": "Ga at 1.81 Å (4 O), Zn at 1.91 Å (4 O), In at 2.24 Å (5 O)", "from_the_defect_Å": 3.52, "in_the_perfect_film": "Ga at 1.84 Å (4 O), Zn at 1.99 Å (4 O), In at 2.22 Å (6 O), In at 2.61 Å (5 O)", "moved_from_there_Å": 0.54, "initial-state_shift_in_r²SCAN_eV": -0.3, "of_which_the_change_from_the_perfect_film_eV": -0.73, "shift_with_the_hole_eV": {"r²SCAN": -0.32, "LAK": -0.32, "HSE06": -0.36}}, {"line": "Zn 2p of atom 65", "is": "the nearest metal to an H on metal", "neighbours": "O at 1.92, 2.00 and 2.06 Å; H at 1.64 Å; nearest metal Zn at 2.98 Å", "from_the_defect_Å": 1.64, "in_the_perfect_film": "O at 1.91, 1.98, 1.98 and 2.13 Å; nearest metal In at 3.04 Å", "moved_from_there_Å": 0.3, "initial-state_shift_in_r²SCAN_eV": 0.36, "of_which_the_change_from_the_perfect_film_eV": 0.05, "shift_with_the_hole_eV": {"r²SCAN": -0.01, "LAK": -0.04, "HSE06": -0.05}}, {"line": "In 3d of atom 6", "is": "a metal with a share of the trapped electrons", "neighbours": "O at 2.09, 2.16 and 2.17 Å; nearest metal In at 2.82 Å", "from_the_defect_Å": 1.73, "in_the_perfect_film": "O at 2.02, 2.07, 2.10, 2.12 and 2.61 Å; nearest metal Zn at 3.04 Å", "moved_from_there_Å": 0.38, "s_electrons_gained_in_r²SCAN": 0.15, "initial-state_shift_in_r²SCAN_eV": 0.27, "of_which_the_change_from_the_perfect_film_eV": -0.04, "shift_with_the_hole_eV": {"r²SCAN": -0.26, "LAK": -0.29, "HSE06": -0.26}}, {"line": "In 3d of atom 21", "is": "a metal with a share of the trapped electrons", "neighbours": "O at 2.10, 2.22, 2.24, 2.37 and 2.45 Å; nearest metal In at 2.82 Å", "from_the_defect_Å": 2.13, "in_the_perfect_film": "O at 2.08, 2.14, 2.17, 2.22, 2.31 and 2.32 Å; nearest metal Ga at 3.00 Å", "moved_from_there_Å": 0.16, "s_electrons_gained_in_r²SCAN": 0.09, "initial-state_shift_in_r²SCAN_eV": 0.27, "of_which_the_change_from_the_perfect_film_eV": 0.13, "shift_with_the_hole_eV": {"r²SCAN": -0.23, "LAK": -0.25, "HSE06": -0.26}}], "other_atoms_within_4_Å": {"columns": "the atom (and its neighbours), its distance from the defect in Å, its initial-state shift in r²SCAN, and the change in that from the perfect film, in eV", "rows": ["In 5 (4 O and 1 H, was 4 O) 2.03 -0.42 -0.14", "Zn 64 (4 O, was 5 O) 2.27 0.29 0.51", "O 166 (InZn2) 2.68 -0.72 -0.38", "Zn 66 (4 O) 2.69 -0.66 0.07", "O 144 (In2Zn2) 2.70 0.29 0.03", "O 92 (GaZn3) 2.71 0.31 0.18", "O 161 (GaZn2) 2.78 -0.54 -0.15", "O 83 (In2Zn) 2.87 -0.42 -0.10", "O 85 (InGa2) 2.92 0.04 -0.33", "O 105 (In2Zn2) 2.99 -0.12 -0.06", "O 72 (Ga2Zn2) 3.05 0.29 0.10", "O 82 (Ga2Zn) 3.17 0.07 -0.12", "Ga 41 (4 O) 3.30 -0.03 -0.13", "O 153 (InGa2) 3.34 0.25 0.03", "O 111 (In3Ga) 3.36 0.16 -0.20", "Ga 43 (4 O) 3.54 0.11 0.05", "O 89 (InGaZn) 3.58 -0.24 -0.27", "O 87 (In2Ga) 3.62 -0.25 0.14", "O 84 (InGaZn) 3.65 -0.46 -0.07", "Ga 36 (5 O) 3.71 0.13 0.11", "Zn 57 (4 O) 3.87 -0.34 -0.14"]}, "initial-state_shifts_in_r²SCAN_of_the_cell's_95_O": {"mean_change_from_the_perfect_film_of_the_15_within_4_Å_eV": -0.13, "greatest_eV": {"here": 0.78, "at_the_same_sites_in_the_perfect_film": 0.83}, "number_over_+0.8_eV": {"here": 0, "at_the_same_sites_in_the_perfect_film": 1}}, "rough_addition_to_the_shifts_beside_the_defect_if_it_were_alone,_with_no_background_or_free_carriers,_as_a_point_charge_in_the_film's_calculated_static_permittivity_eV": -0.2, "mean_seconds_for_one_hole_on_16_vCPUs,_with_the_last_two_starting_from_r²SCAN's_orbitals": {"the start in PBEsol": 246, "r²SCAN": 384, "LAK": 470, "HSE06": 2516}, "run_times": ["r²SCAN ground state, with core levels and field gradients, in VASP, 2 runs (168 atoms): 508 to 546 s each on 16 vCPUs (AMD EPYC, Intel Xeon).", "single points with a core hole in r²SCAN, then LAK, then HSE06, in VASP, 4 runs (168 atoms): 3,144 to 4,328 s each on 16 vCPUs (AMD EPYC, Intel Xeon).", "LAK ground state, with core levels and field gradients, in VASP (168 atoms): 691 s on 16 vCPUs (Intel Xeon).", "HSE06 ground state, with core levels and field gradients, in VASP (168 atoms): 3,104 s on 16 vCPUs (AMD EPYC)."]}